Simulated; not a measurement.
{"formula": "TlAsF4", "space_group": "C2", "property": "orbital make-up of the electronic states", "method": {"name": "r²SCAN, with Löwdin's projections of the states", "program": "our DFT code", "known_error": "In our tests on 61 crystals, our DFT code and VASP agreed within 0.05 eV on a centre and 1 point on a share nine times in ten, but another choice of orbitals often changes a share by 10 to 60% of itself, and typically moves a centre by 0.1 eV, or by 0.3 for an early metal's d and 0.7 for a metal's p."}, "notes": ["Our DFT code projects the states on free atoms' orbitals, made orthogonal by Löwdin's method, and our own script averages over energy, so counts and shares are approximate.", "A shell's centre is the mean energy of the middle 80% of its filled states, over all its element's atoms, and its marks are the means around their 10% and 90% points. Its count includes its share of the bonds, so a formally empty shell has one too.", "What a shell has below the lowest energy that is counted, as in the 2s bands of N, O and F, is left out, so its count can be short.", "Energies are from the valence-band top, and states are counted down to −12 eV, or −17 for Tl 6s and As 4s. A shell may have gaps between its marks, so its centre is a mean and needn't be a level. Weight in a distant band can pull a mark far out, and the centre too.", "The shares of the highest filled and the lowest empty state are means over any states that are degenerate with them. Those within 0.3 eV can differ, since a flatter band nearby can outweigh that state.", "The rest of the states lies in shells that aren't named, such as most elements' outer s, or in no orbital, as between the atoms.", "These states are calculated without spin–orbit coupling, which would split Tl 6p.", "The remaining notes are on the crystal's structure and ground state.", "Without spin–orbit coupling, the gap in r²SCAN of a halide of Tl or Pb is typically about 10% too narrow.", "With spin–orbit coupling a gap in r²SCAN is usually too narrow, so it needn't be nearer the real one than the gap without."], "values": {"filled_shells": {"Tl 6s": {"electrons_per_atom": 1.9, "centre_eV": -1.85, "lower_mark_eV": -4.3, "upper_mark_eV": -0.2}, "Tl 6p": {"electrons_per_atom": 0.4, "centre_eV": -2.78, "lower_mark_eV": -4.8, "upper_mark_eV": -0.6}, "As 4s": {"electrons_per_atom": 1.5, "centre_eV": -6.59, "lower_mark_eV": -9.8, "upper_mark_eV": -0.2}, "As 4p": {"electrons_per_atom": 1.4, "centre_eV": -4.13, "lower_mark_eV": -5.8, "upper_mark_eV": -0.3}, "F 2p": {"electrons_per_atom": 5.6, "centre_eV": -3.38, "lower_mark_eV": -5.9, "upper_mark_eV": -1.6}}, "shares_within_0.3_eV_of_the_valence_band_top_percent": {"F 2p": 48, "Tl 6s": 24, "As 4s": 15, "As 4p": 10, "Tl 6p": 2, "the rest": 1}, "shares_within_0.3_eV_of_the_conduction_band_bottom_percent": {"As 4p": 55, "Tl 6p": 21, "F 2p": 13, "the rest": 10}, "shares_of_the_highest_filled_state_percent": {"F 2p": 48, "Tl 6s": 23, "As 4s": 18, "As 4p": 10, "the rest": 1}, "shares_of_the_lowest_empty_state_percent": {"As 4p": 54, "Tl 6p": 22, "F 2p": 13, "the rest": 10}}, "structure": {"cell": {"a": 7.922, "b": 4.746, "c": 6.311, "beta": 108.94}, "sites": [["Tl", "2a", 0, 0, 0], ["As", "2b", 0, 0.4923, 0.5], ["F", "4c", 0.1204, 0.5401, 0.8184], ["F", "4c", 0.1499, 0.7467, 0.4641]], "relaxed_in": "r²SCAN", "starting_structure": "a calculated one from the Alexandria database"}, "ground_state": {"method": "r²SCAN", "program": "our DFT code", "energy_above_hull_meV_per_atom": 8, "magnetic_order": "none"}, "notes_on_the_results": {"notes": ["The remaining notes are on the crystal's structure and ground state.", "The crystal lies 8 meV per atom above another structure of this formula, one built by analogy with a form of TlSbF₄, in space group P2_1/c."]}, "run_times": {"this_property": ["Our DFT code, r²SCAN single point with density of states (6 atoms, 180 k-points, 1,960-point k-mesh for the density of states): 26 s on 16 vCPUs (Intel Xeon)."]}}